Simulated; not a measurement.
{"fragment": "HCOO", "formula": "CHO2", "covered_by": "O*, 6 in the cell, or 5.9 a nm²", "face": "Ru(0001)", "about": "Part of a network of reactions for the thermal atomic layer deposition of Ru on itself. The slab was cut from the crystal at rev-vdW-DF2's lattice (a = 2.711, c = 4.276 Å), and is 6.4 Å thick, with its lowest 50% of atoms held. In rev-vdW-DF2's tests of this slab with Cl, CO and an adatom, a finer k-mesh than the energies' moved an energy of adsorption by up to 0.01 eV (0.5%), a wider cell (where the site was the same) by 0.01 eV (0.6%), and more held layers by 0.07 eV (3.3%), where the percentages are of those energies' mean size.", "method": "Plane-wave PAW DFT in our DFT code. rev-vdW-DF2 made the structures and vibrations, from starts that learned potentials proposed, and r²SCAN+rVV10, optB88-vdW and RPBE are single points on those structures. optB88-vdW is close kin to rev-vdW-DF2, so their agreement shows little. RPBE has no dispersion, so it binds large fragments too weakly, to the slab and to each other. A star marks what is adsorbed. Energies are electronic, with no zero-point energy unless they say so. PET-MAD ran with D3 dispersion. The slab is Ru64, with its lowest 32 atoms held, in a cell of 1.02 nm² by 22.5 Å, with a dipole correction. Its k-mesh is 2×2 shifted for structures and 3×3 shifted for energies, which are extrapolated from a Gaussian smearing of 0.2 eV. Each energy had a search for lower electronic states. rev-vdW-DF2's also tested for a magnet, and the other methods have spin only where it found one. In a bond or a structure the slab's atoms are marked (s) and the layer's (l), and z is from the slab's highest atom under the layer alone. Atoms count as bonded within 1.22 times the sum of their covalent radii plus 0.1 Å, and hollows of different stacking aren't told apart. Wavenumbers are with the slab held still, so by the reduced mass the stretch of a bond to one of its atoms is too low, by up to about half where that atom is much the lighter. The layer is held still too, so the stretch of a heavy atom's bond to one of its light atoms can be several times too low. The layer's copies are spectators, and whatever the equation names is added to them. Every structure has that same count, which stay whole on the slab but are arranged anew, and its energy is taken against the layer alone, as its own search arranged it, which needn't be the lowest way. What is added can squeeze the spectators into the rest of a small cell, which can cost more than on a wide face at this coverage. Only a metal atom that is added, bare or in a complex, may bond to spectators, and not if one of its ligands is their like. Any other bond to one counts as another species, and so as another step. Whether such a layer would form, or last at a process's temperature, isn't tested here.", "the_layer_alone_in_rev-vdW-DF2": {"copies_by_their_bonds": {"O to 3 Ru": 6}}, "known_errors": ["Against 9 binding energies of H, O and small molecules on Ru, Rh and Ir, derived from measurements, the mean absolute error was 0.33 eV (29% of the mean size) in rev-vdW-DF2, 0.49 (43%) in r²SCAN+rVV10, 0.33 (29%) in optB88-vdW and 0.29 (25%) in RPBE. In rev-vdW-DF2, all of them were too strong. RPBE's error is mostly that of NH₃ and two alkanes, which it binds too weakly or not at all. In rev-vdW-DF2, 7 differences between them of over 0.2 eV (0.61 on average) were 25% off, and 100% had the right sign. So rev-vdW-DF2 missed our pass mark (0.2 eV and 25%, with differences under 50% off and 85% right in sign). Trends between faces are barely tested. No measured case had a halogen, a precursor or a large ligand, or was on Mo or a compound.", "That check is of clean faces. Among spectators only two values were checked, water's binding among O on Ru and CO's barrier to burning among O on Rh (with 0.44 of a layer, against the measured 0.5), and the mean absolute error was 0.18 eV (20% of the mean size) in rev-vdW-DF2, 0.33 (37%) in r²SCAN+rVV10, 0.18 (21%) in optB88-vdW and 0.27 (30%) in RPBE. These are too few for a pass.", "A lower arrangement may exist. A fragment that is no step's reactant has seldom had such a start.", "Of 161 random states and tops on covered faces, a search twice as long from another seed found one lower by over 0.1 eV for 29 (18%), by 1.12 eV at most, and only a higher one for 25. It found one for 1 of the 2 that had none.", "In 14 random cases with no spin in the narrower cells, VASP's r²SCAN+rVV10 gave the saddles' heights over their two ends within 0.008 eV of this program's on average (1.0% of their mean size), and 0.04 eV at worst."], "search": "The learned potential PET-MAD relaxed 72 starts, and then 32 changes to the lowest. Another learned potential relaxed the lowest again. DFT relaxed 5 of the proposed structures.", "reaction": "2 H2O(g) + CH4(g) → HCOO* + 3.5 H2(g)", "its_energy_eV": {"covered": {"rev-vdW-DF2": 0.83, "r²SCAN+rVV10": 0.96, "optB88-vdW": 0.71, "RPBE": 1.8, "range": "1.09 eV, 101% of their mean size (0.25 eV without RPBE)", "signs": "agree"}, "clean": {"rev-vdW-DF2": 0.67, "r²SCAN+rVV10": 0.73, "optB88-vdW": 0.54, "RPBE": 1.57}}, "rise_from_the_clean_face_eV": {"rev-vdW-DF2": 0.16, "r²SCAN+rVV10": 0.22, "optB88-vdW": 0.17, "RPBE": 0.23, "range": "0.07 eV, 36% of their mean size (0.06 eV without RPBE)", "signs": "agree"}, "in_rev-vdW-DF2": {"bonded": "O to 1 Ru (×2)", "bonded_on_the_clean_face": "O to 1 Ru (×2)", "bonds_to_the_slab_Å": {"O1–Ru(s)": [2.1], "O4–Ru(s)": [2.1]}, "own_bonds_Å": {"O1–C2": 1.27, "C2–H3": 1.1, "C2–O4": 1.27}, "bader_charge_e": -0.53, "bader_charges_e": {"O1": -1.1, "C2": 1.57, "H3": 0.1, "O4": -1.1}, "work_function_eV": {"the_layer_alone": 5.8, "with_it": 5.52}, "wavenumbers_cm-1": "104 137 149 328 335 362 742 962 1302 1318 1483 2975", "to_the_nearest_spectators_Å": ["O1–O(l) 3.26", "O4–O(l) 3.31", "O1–O(l) 3.33"], "structure_Å": "O1 0.00 0.00 1.98; C2 -1.13 0.00 2.55; H3 -1.13 0.00 3.66; O4 -2.27 -0.01 1.99; Ru(s) 0.17 -0.02 -0.11; Ru(s) -2.45 -0.01 -0.10; O(l) 0.31 3.13 1.12; O(l) -2.49 3.20 1.19; O(l) 2.85 -1.51 1.14"}, "run_times": ["a search for a fragment's layers with the learned potential PET-MAD (82 atoms): 707 s on 16 vCPUs (AMD EPYC).", "anneals by molecular dynamics, and relaxations with a learned potential, and not DFT (70 atoms): 83 s on one shared H100.", "relaxations with a learned potential, and not DFT, 2 runs (70 to 74 atoms): 1 s each on one shared H100.", "rev-vdW-DF2 relaxation of a slab in our DFT code, 9 runs (70 to 74 atoms): 28 to 128 s each on 16 vCPUs (AMD EPYC, Intel Xeon).", "rev-vdW-DF2 single point on a slab in our DFT code, with a search for lower electronic states, 3 runs (70 to 74 atoms): 16 to 279 s each on 16 vCPUs (AMD EPYC).", "a search for a fragment's poses with the learned potential PET-MAD (68 atoms): 210 s on 16 vCPUs (AMD EPYC).", "a search for a fragment's poses among spectators with the learned potential PET-MAD (74 atoms): 169 s on 16 vCPUs (AMD EPYC).", "r²SCAN+rVV10 single point on a slab in our DFT code, with a search for lower electronic states, 2 runs (70 to 74 atoms): 106 to 241 s each on 16 vCPUs (AMD EPYC, Intel Xeon).", "optB88-vdW single point on a slab in our DFT code, with a search for lower electronic states, 2 runs (70 to 74 atoms): 38 to 122 s each on 16 vCPUs (AMD EPYC, Intel Xeon).", "RPBE single point on a slab in our DFT code, with a search for lower electronic states, 2 runs (70 to 74 atoms): 28 to 110 s each on 16 vCPUs (AMD EPYC, Intel Xeon).", "rev-vdW-DF2 force constants of an adsorbate by finite differences in our DFT code (74 atoms): 353 s on 16 vCPUs (AMD EPYC)."]}